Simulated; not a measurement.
{"formula": "LaYZr2O7", "space_group": "Imma", "property": "large polarons", "method": {"name": "r²SCAN, by Fröhlich's model and Feynman's solution of it, from the band masses, the Born charges and the vibrations at Γ", "program": "dft", "known_error": "In our tests on six simple semiconductors and halides, the electrons' coupling lay within 20% of the value that follows from measurements in five (listed by Devreese, arXiv:cond-mat/0004497) and was half of it in CuCl (whose measured phonon we took from memory), and holes, edges of d or f bands and compounds of Pb, Bi or Po weren't tested."}, "notes": ["The remaining notes are on the crystal's structure and ground state.", "The gap in r²SCAN is typically 20 to 30% too narrow, by our tests."], "values": {"electron_frohlich_coupling": null, "electron_polaron_binding_meV": null, "electron_polaron_mass_m_e": null, "hole_frohlich_coupling": null, "hole_polaron_binding_meV": null, "hole_polaron_mass_m_e": null, "mean_longitudinal_polar_phonon_meV": null}, "structure": {"cell": {"a": 7.535, "b": 7.528, "c": 10.673}, "sites": [["La", "4a", 0, 0, 0], ["Y", "4c", 0.25, 0.25, 0.25], ["Zr", "4b", 0, 0, 0.5], ["Zr", "4d", 0.25, 0.25, 0.75], ["O", "4e", 0, 0.25, 0.1372], ["O", "4e", 0, 0.25, 0.4155], ["O", "4e", 0, 0.25, 0.8347], ["O", "16j", 0.2088, 0.037, 0.627]], "relaxed_in": "r²SCAN", "starting_structure": "a guess, made by putting other elements into another crystal's structure, and relaxing or resizing it with learned potentials"}, "ground_state": {"method": "r²SCAN", "program": "dft", "energy_above_hull_meV_per_atom": 32, "magnetic_order": "none"}, "notes_on_the_results": {"notes": ["A vibration at Γ is imaginary, at 72i cm⁻¹, so the crystal would distort. That vibration's kinetic energy is 86% Y. The model can't be solved with that vibration. ε∞, which doesn't depend on the vibrations, is 4.41."]}, "run_times": {"this_property": ["r²SCAN DFPT Γ-point phonons, permittivity and Born charges with their ground state (22 atoms, 3×3×3 k-mesh, further k-points of its own for the field's response): 29 s on 16 vCPUs (AMD EPYC).", "r²SCAN single point with band energies, 2 runs (22 atoms, 3×3×3 k-mesh): 7 s (bands at 38 k-points) and 8 s (bands at 56 k-points) on 16 vCPUs (AMD EPYC).", "r²SCAN single point with band energies, 2 runs (22 atoms, 3×3×3 k-mesh): 12 s (bands at 19 k-points) and 28 s (bands at 27 k-points) on 4 vCPUs (Intel Xeon).", "Together these used 14 vCPU-minutes."]}}